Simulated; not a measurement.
{"formula": "Sr2CaBiP", "space_group": "P4/mmm", "property": "effective masses", "method": {"name": "r²SCAN+rVV10 without spin–orbit coupling or phonons, as the bare bands' conductivity masses, averaged over each edge's carriers at 300 K", "program": "The DFT code and BoltzTraP2 26.3.1", "known_error": "In our tests on two lead chalcogenides, of whose gaps spin–orbit coupling takes much, masses without it were about four times the measured ones or more."}, "notes": ["A carrier's mass is the harmonic mean over directions.", "The distance to the next band is the least at one k-point, among the states within 0.1 eV of the edge.", "A density-of-states mass gives the effective density of states at 300 K, and can lie under the conductivity mass where a band isn't parabolic.", "The remaining notes are on the crystal's structure and ground state.", "Without spin–orbit coupling, the gap in r²SCAN+rVV10 of a compound of Pb, Bi or Po can be far wider than the real one, as it is in PbTe and Bi₂Te₃.", "With spin–orbit coupling a gap in r²SCAN+rVV10 is usually too narrow, so it needn't be nearer the real one than the gap without."], "caution": "Some of these results are doubtful; see the notes after them.", "structure": {"cell": {"a": 5.731, "c": 5.4}, "sites": [["Sr", "2e", 0, 0.5, 0.5], ["Ca", "1a", 0, 0, 0], ["Bi", "1c", 0.5, 0.5, 0], ["P", "1b", 0, 0, 0.5]], "relaxed_in": "r²SCAN+rVV10", "starting_structure": "a calculated one from the Alexandria database"}, "values": {"electron_mass_mₑ": 0.076, "electron_masses_by_direction_mₑ": {"in the ab plane": 0.059, "along c": 0.17}, "electron_density_of_states_mass_mₑ": 0.067, "effective_density_of_conduction_states_at_300_K_per_cm3": 4.3e+17, "conduction_bottom_at": "Γ", "distance_to_the_next_conduction_band_eV": 0.56, "hole_mass_mₑ": 0.29, "hole_masses_by_direction_mₑ": {"in the ab plane": 0.38, "along c": 0.2}, "hole_density_of_states_mass_mₑ": 0.34, "effective_density_of_valence_states_at_300_K_per_cm3": 4.9e+18, "valence_top_at": "Γ", "distance_to_the_next_valence_band_eV": 0.0}, "ground_state": {"method": "r²SCAN+rVV10", "program": "dft", "energy_above_hull_meV_per_atom": 119, "magnetic_order": "none"}, "notes_on_the_results": {"notes": ["Spin–orbit coupling, which is left out, takes much of HSE06's gap, so the real masses may be far from these, and even several times lighter.", "With spin–orbit coupling HSE06 leaves little or no gap, so the real crystal may be a semimetal without these band edges."]}, "run_times": {"this_property": ["r²SCAN+rVV10 single point with band energies, 4 runs (5 atoms, 128 k-points): from 7 s (bands at 50 k-points) to 9 s (bands at 42 k-points) on 4 vCPUs (AMD EPYC), summing to 32 s.", "r²SCAN+rVV10 single point with band energies, 2 runs (5 atoms, 128 k-points, bands at 320 k-points): 7 s each on 16 vCPUs (AMD EPYC).", "BoltzTraP2, band interpolation and Boltzmann transport (5 atoms, 4 bands, 175 irreducible k-points): 9 s on 4 vCPUs (AMD EPYC).", "Together these used 6.5 vCPU-minutes."]}}